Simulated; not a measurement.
{"formula": "C12H21NO2", "space_group": "Cc", "property": "band gap", "method": {"name": "HSE06, without phonons or spin–orbit coupling, but for the values that name the coupling", "program": "dft", "known_error": "In our tests on crystals of molecules or rare-gas atoms, HSE06's gap was 2 to 4.6 eV narrower than our G₀W₀'s and 3.8 narrower than one measured band gap, though 0.3 above one edge of absorption."}, "values": {"band_gap_eV": 7.21, "gap_type": "direct", "valence_top_at": "Γ", "conduction_bottom_at": "Γ", "least_direct_gap_eV": 7.21, "band_gap_with_spin_orbit_eV": 7.21}, "structure": {"cell": {"a": 6.698, "b": 20.141, "c": 8.355, "beta": 102.48}, "sites": [["C", "4a", 0, 0.0398, 0], ["C", "4a", 0.0017, 0.1981, 0.752], ["C", "4a", 0.0628, 0.4559, 0.3432], ["C", "4a", 0.0743, 0.1393, 0.2369], ["C", "4a", 0.0805, 0.1391, 0.8624], ["C", "4a", 0.144, 0.3519, 0.1919], ["C", "4a", 0.2004, 0.38, 0.6646], ["C", "4a", 0.2286, 0.4123, 0.2976], ["C", "4a", 0.3149, 0.3205, 0.1215], ["C", "4a", 0.3836, 0.356, 0.5996], ["C", "4a", 0.4171, 0.3952, 0.4417], ["C", "4a", 0.4691, 0.1279, 0.5517], ["H", "4a", -0.012, 0.2717, 0.2201], ["H", "4a", 0.0154, 0.4116, 0.9782], ["H", "4a", 0.0519, 0.1705, 0.3382], ["H", "4a", 0.0577, 0.3684, 0.5791], ["H", "4a", 0.1003, 0.0888, 0.2838], ["H", "4a", 0.1246, 0.2144, 0.6937], ["H", "4a", 0.1299, 0.4929, 0.4343], ["H", "4a", 0.1342, 0.1015, 0.7872], ["H", "4a", 0.212, 0.154, 0.9571], ["H", "4a", 0.2107, 0.1568, 0.1983], ["H", "4a", 0.2011, 0.354, 0.7791], ["H", "4a", 0.2072, 0.4333, 0.6893], ["H", "4a", 0.2411, 0.283, 0.4689], ["H", "4a", 0.2534, 0.2772, 0.0478], ["H", "4a", 0.3007, 0.442, 0.2156], ["H", "4a", 0.3593, 0.357, 0.0385], ["H", "4a", 0.3361, 0.1109, 0.5954], ["H", "4a", 0.4246, 0.1707, 0.4718], ["H", "4a", 0.4674, 0.26, 0.324], ["H", "4a", 0.4795, 0.0175, 0.7355], ["H", "4a", 0.451, 0.0723, 0.8917], ["O", "4a", 0.0657, 0.3048, 0.2939], ["O", "4a", 0.3581, 0.2869, 0.563], ["N", "4a", 0.0618, 0.0122, 0.5433]], "relaxed_in": "r²SCAN+rVV10", "starting_structure": "a measured one from the Crystallography Open Database"}, "ground_state": {"method": "r²SCAN+rVV10", "program": "dft", "energy_above_hull_meV_per_atom": 119, "band_gap_eV": 5.99, "magnetic_order": "none"}, "notes_on_the_results": {"notes": ["Spin–orbit coupling doesn't change the gap in r²SCAN on this structure, and so is taken not to change HSE06's.", "The remaining notes are on the crystal's structure and ground state.", "Its volume ends 8% smaller than in the measured structure from which it began. The calculation leaves out thermal and zero-point expansion."]}, "run_times": {"this_property": ["HSE06 single point with band energies (72 atoms, 10 k-points, bands at 5 k-points): 48 s on 16 vCPUs (Intel Xeon).", "r²SCAN single point, 2 runs (72 atoms): 13 s (20 k-points) and 15 s (80 k-points) on 16 vCPUs.", "r²SCAN single point with band energies, 2 runs (72 atoms, 20 k-points): 26 s (bands at 25 k-points) and 47 s (bands at 64 k-points) on 16 vCPUs (Intel Xeon).", "r²SCAN+SOC single point with band energies (72 atoms, 20 k-points, with a search for the band edges over many further k-points): 2.9 min on 16 vCPUs (Intel Xeon).", "Together these used 86 vCPU-minutes.", "Of these, the runs added for a study of the band edges with spin–orbit coupling (methods run: r²SCAN, r²SCAN+SOC) used 73 vCPU-minutes.", "A calculation may also rest on runs that weren't added for it."]}}